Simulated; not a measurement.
{"formula": "Li7Ge2", "space_group": "Cmmm", "property": "surface energy and work function", "of": {"face": "(1 1 0)", "terminations": ["Li, with Li at 0.17 Å and Ge at 1.16 Å beneath it as cut", "Li, with Ge at 0.99 Å and Li at 1.13 Å beneath it as cut"]}, "method": {"name": "r²SCAN on a slab", "program": "dft", "known_error": "In our r²SCAN tests, work functions were 0.2 eV too low on average and up to 0.7 (37 faces of 16 crystals), and five elements' mean surface energies within 21% of measurement; compounds' are untested."}, "notes": ["The surface stress is rough: in our test on one face of a metal, it went from 0.8 to 1.9 N/m with the mesh and the thickness.", "The cut parts a slightly buckled plane of atoms, and a face that ends in the whole plane can have very different values.", "The slab's two sides differ, so its energy and stress are their means, and any pair of numbers is in the order of the terminations.", "The slab is bare and stoichiometric. A learned potential (PET-OMat) chose its cut and starting positions, from which r²SCAN relaxed it, with its middle held. A reconstruction may have been missed, and no other thickness was tried.", "The remaining notes are on the crystal's structure and ground state.", "A real form can lie above another if it is made at high pressure or temperature. DFT can also misrank two forms, as r²SCAN puts rutile above anatase, and hcp Co above bcc."], "caution": "Some of these results are doubtful; see the notes after them.", "structure": {"cell": {"a": 9.16, "b": 13.179, "c": 4.477}, "sites": [["Li", "2a", 0, 0, 0], ["Li", "2c", 0.5, 0, 0.5], ["Li", "4g", 0.3399, 0, 0], ["Li", "4j", 0, 0.1722, 0.5], ["Li", "8p", 0.1831, 0.161, 0], ["Li", "8q", 0.1574, 0.3423, 0.5], ["Ge", "4h", 0.154, 0, 0.5], ["Ge", "4i", 0, 0.3204, 0]], "relaxed_in": "r²SCAN", "starting_structure": "a calculated one from the Materials Project", "slab": {"atoms": 36, "thickness_A": 15.0, "surface_cell": {"a": 4.48, "b": 8.02, "gamma": 90.0}}}, "values": {"mean_surface_energy_J_per_m2": 0.58, "work_function_eV": [2.88, 3.06], "mean_tensile_surface_stress_averaged_over_directions_N_per_m": 1.0, "outer_atoms_move_out_from_slab_middle_A": [{"Li": 0.03}, {"Li": 0.28}]}, "ground_state": {"method": "r²SCAN", "program": "dft", "energy_above_hull_meV_per_atom": 19, "magnetic_order": "none"}, "notes_on_the_results": {"notes": ["Relaxing forms new Li–Li bonds of 2.87 Å in place of severed ones.", "It moves Li atoms by up to 2.1 Å, so the values are of a face that has rearranged, and may no longer end as it was cut.", "The cut breaks 22.3 Li–Li (2.65 to 2.97 Å), 16.7 Li–Ge (2.65 to 2.69 Å) and 2.8 Ge–Ge (2.82 Å) bonds per nm², besides 13.9 Li–Li (3.11 to 3.19 Å) contacts, for the two new faces together.", "Another cut of this face, which the learned potential puts about as low or lower, wasn't calculated to the end or failed a check.", "The remaining notes are on the crystal's structure and ground state.", "Another structure of this formula, one built by analogy with a form of Li₇Pb₂, in space group P-3m1, lies 9 meV per atom below the crystal."]}, "run_times": {"this_property": ["The learned potential PET-OMat, first guess at the structure, which DFT may not use (18 atoms): 11 s on 4 vCPUs (AMD EPYC).", "The learned potential PET-OMat, screening and relaxations of candidate slabs, 4 runs: from 2.4 min (at most 112 atoms, 1 face) to 8.7 min (at most 112 atoms, 13 faces) on 16 vCPUs (AMD EPYC), summing to 18 min.", "r²SCAN relaxation in a fixed cell, 5 runs (cell with vacuum): from 26 s (54 atoms, 27 k-points, 4 steps) to 84 s (72 atoms, 25 k-points, 9 steps) on 16 vCPUs, summing to 3.8 min.", "r²SCAN single point, 9 runs: from 12 s (18 atoms, 819 k-points) to 52 s (72 atoms, 49 k-points, cell with vacuum) on 16 vCPUs, summing to 4.8 min.", "Together these used 7.2 vCPU-hours.", "These runs were for 5 cuts of its faces together."]}}